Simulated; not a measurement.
{"formula": "SrIr2O6", "space_group": "P-31m", "property": "electronic permittivity and Born charges", "method": {"name": "HSE06 perturbation theory, with the ions held, on the structure from r²SCAN, in its magnetic order and averaged over that order's domains", "program": "dft", "known_error": "In our tests of HSE06 on 15 magnetic insulators, beside four in which it gave no value or didn't finish, the electronic permittivity was typically 6% from the measured one, and no crystal's mean error was much over 10%, except in two compounds of Eu, whose values were 20 and 51% too high, but no tested crystal had a moment on a 4d or 5d metal."}, "notes": ["The structure's stability wasn't tested in HSE06.", "The remaining notes are on the crystal's structure and ground state.", "The ground state's two gaps alone don't show whether spin–orbit coupling has inverted the bands.", "With spin–orbit coupling a gap in r²SCAN is usually too narrow, unless the bands are inverted, so it needn't be nearer the real one than the gap without.", "The magnetic orders were compared without spin–orbit coupling, which is strong on Ir, and can change which is lowest.", "r²SCAN can choose the wrong magnetic order, or give one to a crystal that really has none."], "caution": "Some of these results are doubtful; see the notes after them.", "values": {"electronic_permittivity": null, "refractive_index": null, "principal_refractive_indices": null, "birefringence": null, "reflectance_below_the_gap": null, "electronic_polarisability_Å3_per_formula_unit": null, "electronic_permittivity_tensor": null, "born_charges_e": null}, "structure": {"cell": {"a": 5.246, "c": 5.305}, "sites": [["Sr", "1a", 0, 0, 0], ["Ir", "2d", "1/3", "2/3", 0.5], ["O", "6k", 0.3708, 0, 0.3025]], "relaxed_in": "r²SCAN", "starting_structure": "a calculated one, made by putting other elements into a structure from the Materials Project or the Crystallography Open Database and relaxing it with the learned potential PET-OMat"}, "ground_state": {"method": "r²SCAN", "program": "dft", "energy_above_hull_meV_per_atom": 13, "magnetic_order": "antiferromagnetic", "kind_of_order_is_decided_in_this_method": false}, "notes_on_the_results": {"notes": ["The numbers that follow are only as calculated, and are too unsure to count as results. The response to a field didn't converge with the k-points of our usual mesh, and a run on a finer one gave no result.", "Electronic permittivity ε∞, with the ions held: 11.92 in the plane of a and b and 3.63 along c, with a mean of 9.16. Well below the gap and above the vibrations, the mean gives a refractive index of 3.026, and the birefringence is 1.549, with the lower index for a field along c.", "Born charges in e, as means over directions: Sr +2.80 (principal values +2.29, +2.29 and +3.83), Ir +4.64 (principal values +2.55, +5.69 and +5.69), O −2.01 (principal values −3.58, −1.69 and −0.78).", "Where the gap without exact exchange is narrow or closed, as it is here, HSE06's electronic permittivity can be far off.", "Spin–orbit coupling more than halves the gap in r²SCAN, so these values, which leave it out, may be far off.", "The remaining notes are on the crystal's structure and ground state.", "The magnetic order is undecided, since the states that were compared may fill their orbitals differently.", "In its magnetic order, a distortion strains the crystal by up to 1.7% and shifts atoms by up to 0.04 Å, which is averaged out in the structure that is given.", "Without a U, the gap in r²SCAN of a compound with moments on an open d shell can be several times too narrow.", "By the formula's charges, its Ir has four 5d electrons, and in an octahedron spin–orbit coupling usually leaves such an ion with no moment (J = 0). So the real crystal may well have no moments on Ir, and no order of them. In our tests K₂OsBr₆ and Ba₂YIrO₆ kept their moments even with the coupling, though both are really non-magnetic (Warzanowski et al., doi:10.1103/PhysRevB.108.125120, 2023; and Hammerath et al., arXiv:1707.06027, 2017)."]}, "run_times": {"this_property": ["HSE06 single point (18 atoms, 36 k-points, spin-polarised): 4.2 min on 16 vCPUs (Intel Xeon).", "HSE06 DFPT permittivity and Born charges with their ground state (18 atoms, 36 k-points, spin-polarised): 26 min on 32 vCPUs (AMD EPYC).", "PBEsol+U single point, 12 runs (18 atoms, spin-polarised): from 4 s (18 k-points, light settings) to 37 s (36 k-points) on 4 vCPUs, summing to 2.7 min.", "PBEsol+U single point (18 atoms, 150 k-points, spin-polarised): 15 s on 16 vCPUs (AMD EPYC).", "PBEsol+U search for the lowest filling of the orbitals, 2 runs (18 atoms, 12 k-points, spin-polarised, light settings): 3 to 7 s each on 4 vCPUs (AMD EPYC).", "PBEsol+U single point with band energies, 2 runs (18 atoms, 150 k-points, spin-polarised): 9 s (bands at 30 k-points) and 19 s (bands at 176 k-points) on 16 vCPUs (AMD EPYC).", "HSE06 DFPT permittivity and Born charges with their ground state, unfinished (18 atoms, 128 k-points, spin-polarised): 10 h on 32 vCPUs (AMD EPYC).", "Together these used 336 vCPU-hours."]}}